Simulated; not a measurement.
{"formula": "FeP3O9", "space_group": "Cc", "property": "surface energy and band edges", "of": {"face": "(0 0 1)", "terminations": ["O, with O (out of PO6) at 0.32 Å, 2 O (out of PO2) at 0.83 Å, P (out of PO) at 0.99 Å, 2 O (out of PO3) at 1.32 Å, PO at 1.58 Å, P2O (out of P2O3) at 1.79 Å, 2 O (out of 3 O) at 2.01 Å, O at 2.29 Å and O at 2.77 Å beneath it as cut", "O, with O (out of 3 O) at 0.44 Å, 2 O (out of P2O3) at 0.58 Å, PO (out of PO3) at 1.12 Å, O (out of PO) at 1.48 Å, P (out of PO2) at 1.60 Å, P2O at 1.82 Å, PO5 (out of PO6) at 2.18 Å and O at 2.75 Å beneath it as cut"]}, "method": {"name": "r²SCAN+U (U = 2.5 eV on Fe) on a slab", "program": "dft"}, "notes": ["The cut isn't flat, but goes round some atoms.", "The cut breaks 7.1 Fe–O (1.99 to 2.03 Å) and 2.4 P–O (1.59 to 1.60 Å) bonds per nm², for the two new faces together.", "The slab's two sides differ, so its energy and stress are their means, and any pair of numbers is in the order of the terminations.", "With a U, the d or f electrons at a face may have several states, and no other was sought.", "The slab is bare and stoichiometric. A learned potential (PET-OMat) chose its cut.", "The remaining notes are on the crystal's structure and ground state.", "In our tests on oxides, the gap in r²SCAN with a U missed measured ones by 0.5 eV on average, and was about as often too wide as too narrow.", "r²SCAN+U can choose the wrong magnetic order, or give one to a crystal that really has none."], "caution": "Some of these results are doubtful; see the notes after them.", "structure": {"cell": {"a": 13.205, "b": 19.171, "c": 9.456, "beta": 126.96}, "sites": [["Fe", "4a", 0, 0.0786, 0], ["Fe", "4a", 0.0022, 0.4108, 0.0027], ["Fe", "4a", 0.4811, 0.2564, 0.9662], ["P", "4a", 0.1295, 0.1949, 0.3043], ["P", "4a", 0.131, 0.1365, 0.8134], ["P", "4a", 0.1442, 0.4728, 0.8358], ["P", "4a", 0.2245, 0.3552, 0.708], ["P", "4a", 0.2522, 0.3136, 0.256], ["P", "4a", 0.266, 0.0206, 0.7769], ["P", "4a", 0.3479, 0.1379, 0.6556], ["P", "4a", 0.352, 0.1989, 0.1529], ["P", "4a", 0.3627, 0.469, 0.6765], ["O", "4a", 0.0184, 0.2132, 0.3006], ["O", "4a", 0.0314, 0.1084, 0.8261], ["O", "4a", 0.0477, 0.4644, 0.8683], ["O", "4a", 0.0883, 0.1688, 0.6427], ["O", "4a", 0.1004, 0.1622, 0.1405], ["O", "4a", 0.1265, 0.4691, 0.2187], ["O", "4a", 0.1294, 0.3073, 0.565], ["O", "4a", 0.1329, 0.3365, 0.0843], ["O", "4a", 0.1511, 0.0141, 0.1232], ["O", "4a", 0.1523, 0.401, 0.761], ["O", "4a", 0.2168, 0.1435, 0.4647], ["O", "4a", 0.2163, 0.1912, 0.9675], ["O", "4a", 0.2209, 0.26, 0.3548], ["O", "4a", 0.232, 0.0772, 0.8652], ["O", "4a", 0.2622, 0.4079, 0.6158], ["O", "4a", 0.2813, 0.4763, 0.021], ["O", "4a", 0.3329, 0.0625, 0.709], ["O", "4a", 0.3348, 0.2712, 0.2159], ["O", "4a", 0.3383, 0.3672, 0.3875], ["O", "4a", 0.3399, 0.3254, 0.8723], ["O", "4a", 0.3546, 0.1903, 0.7773], ["O", "4a", 0.3654, 0.0225, 0.4297], ["O", "4a", 0.3743, 0.1428, 0.2775], ["O", "4a", 0.3958, 0.5013, 0.3451], ["O", "4a", 0.4514, 0.21, 0.1268], ["O", "4a", 0.4544, 0.1377, 0.6417], ["O", "4a", 0.4718, 0.4462, 0.6792]], "relaxed_in": "r²SCAN+U (U = 2.5 eV on Fe)", "starting_structure": "a measured one from the Crystallography Open Database", "slab": {"atoms": 234, "thickness_A": 22.7, "surface_cell": {"a": 11.64, "b": 11.64, "gamma": 110.9}}}, "values": {"mean_surface_energy_J_per_m2": null, "ionisation_energy_eV": null, "electron_affinity_eV": null}, "ground_state": {"method": "r²SCAN+U", "program": "dft", "energy_above_hull_meV_per_atom": 0, "magnetic_order": "antiferromagnetic"}, "notes_on_the_results": {"notes": ["As cut, the slab has an electric field inside, from a polar cut or from charge that passes between its sides, and it wasn't relaxed. Another termination of this face needn't have one. Such a field tilts a slab's levels, and makes its energy depend on its thickness. So its figures are unreliable, and none is given as a value."], "on_the_method": {"known_error": "None applies, since it gives no value."}}, "run_times": {"this_property": ["The learned potential PET-OMat, first guess at the structure, which DFT may not use (78 atoms): 33 s on 4 vCPUs (AMD EPYC).", "The learned potential PET-OMat, screening and relaxations of candidate slabs, 10 runs: from 10 s (at most 96 atoms) to 22 min (at most 200 atoms, 10 faces) on 16 vCPUs, summing to 55 min.", "r²SCAN+U single point, 12 runs (spin-polarised): from 7.2 min (78 atoms, 240 k-points) to 75 min (234 atoms, 36 k-points, cell with vacuum) on 32 vCPUs, summing to 7.3 h.", "r²SCAN+U single point, 16 runs (spin-polarised): from 44 s (78 atoms, 12 k-points) to 37 min (156 atoms, 25 k-points, cell with vacuum) on 16 vCPUs (AMD EPYC), summing to 2.6 h.", "r²SCAN+U single point (78 atoms, 216 k-points, spin-polarised): 14 min on 16 vCPUs (Intel Xeon).", "r²SCAN+U single point (78 atoms, 240 k-points, spin-polarised): 21 s on one H100 GPU.", "r²SCAN+U single point, 2 runs (spin-polarised): 5.2 min (78 atoms, 252 k-points) and 28 min (156 atoms, 36 k-points, cell with vacuum) on 32 vCPUs (AMD EPYC).", "r²SCAN+U relaxation in a fixed cell (156 atoms, 4 k-points, spin-polarised, cell with vacuum, 8 steps): 8.0 min on 16 vCPUs (AMD EPYC).", "r²SCAN+U relaxation in a fixed cell (156 atoms, 16 k-points, spin-polarised, cell with vacuum, 9 steps): 17 min on 32 vCPUs (AMD EPYC).", "r²SCAN+U relaxation in a fixed cell, 4 runs (spin-polarised, cell with vacuum): from 15 min (234 atoms, 9 k-points, 11 steps) to 83 min (234 atoms, 16 k-points, 19 steps) on 32 vCPUs (AMD EPYC), summing to 2.8 h.", "r²SCAN+U relaxation in a fixed cell, 2 runs (156 atoms, 4 k-points, spin-polarised, cell with vacuum): 14 min (14 steps) and 16 min (25 steps) on 16 vCPUs (AMD EPYC).", "r²SCAN+U single point with band energies, 2 runs (234 atoms, bands at 14 k-points, spin-polarised, cell with vacuum): 32 min (25 k-points) and 55 min (36 k-points) on 32 vCPUs.", "r²SCAN+U single point with band energies, 3 runs (spin-polarised): from 28 s (78 atoms, 6 k-points, bands at 1 k-point) to 18 min (234 atoms, 9 k-points, bands at 14 k-points, cell with vacuum) on 16 vCPUs (AMD EPYC), summing to 20 min.", "HSE06 single point, 2 runs (spin-polarised): 82 s (78 atoms, 6 k-points) and 18 min (156 atoms, 4 k-points, cell with vacuum) on 32 vCPUs.", "HSE06 single point (156 atoms, 4 k-points, spin-polarised, cell with vacuum): 16 min on 16 vCPUs (AMD EPYC).", "Together these used 487 vCPU-hours and 21 s of an H100.", "These runs were for 9 cuts of its faces together."]}}